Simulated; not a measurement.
{"formula": "NaHF2", "space_group": "R-3m", "property": "Bader charges", "method": {"name": "r²SCAN, with Bader's analysis of the density", "program": "our DFT code", "known_error": "In our tests on over 100 crystals, our DFT code's and VASP's mean charges of an element differed by 0.01 e in the median, and by about 0.3 e at most, in perchlorates, where our DFT code's match a calculation with all the electrons."}, "notes": ["A Bader charge is not an oxidation state: in a salt it's usually smaller, and in an alloy it also counts how the atoms share the space.", "Our own script averages the atoms' charges, and gives any maximum of the density on a bond between two like atoms of a non-metal or metalloid to those atoms.", "The remaining notes are on the crystal's structure and ground state.", "The gap of a halide in r²SCAN is typically 25 to 35% too narrow, by our tests."], "values": {"mean_charges_e": {"Na": 0.91, "H": 0.74, "F": -0.82}, "mean_basin_volumes_Å3": {"Na": 8.1, "H": 0.9, "F": 18.4}}, "structure": {"cell": {"a": 3.427, "c": 13.712}, "sites": [["Na", "3a", 0, 0, 0], ["H", "3b", 0, 0, 0.5], ["F", "6c", 0, 0, 0.4172]], "relaxed_in": "r²SCAN", "starting_structure": "a measured one, of the deuterated compound, from the Crystallography Open Database"}, "ground_state": {"method": "r²SCAN", "program": "our DFT code", "energy_above_hull_meV_per_atom": 0, "magnetic_order": "none"}, "run_times": {"this_property": ["Our DFT code, r²SCAN single point with Bader charges (4 atoms, 864 k-points): 3 s on 4 vCPUs (AMD EPYC)."]}}